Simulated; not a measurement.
{"what": "Decomposition of WO2 in the gas", "formula": "WO2", "about": "The first step by which one uncharged molecule falls into two, in the gas, which competes with atomic layer deposition. Routes of several steps, chains of radicals, reactions between molecules and those on surfaces weren't searched, and any of them can be far faster. The molecule is a precursor, a co-reactant or a possible by-product of a cycle that deposits a conductor, and may never have been made. Formulas show which atoms are joined, and no multiple bonds.", "method": {"program": "The DFT code, in Gaussian basis sets, with all electrons and scalar relativity (X2C), but for the values that are marked as in plane waves.", "search": "The learned potential OrbMol-v2 searched each species' shapes, conformers and spins. It also ranked the breaking of every bond outside a ring, and the usual eliminations, in which an atom or group moves through a ring of up to six to another that then leaves. It sought the saddles of up to six with low products. DFT followed the loss of each ligand from a metal, and what the potential found likeliest of the rest. Retro-ene steps, those that break two bonds of a ring, and most within one alkyl group weren't searched.", "structures": "The lowest few forms of each low spin, and the saddles, were relaxed in PBE0-D3(BJ), which also gave the harmonic vibrations. That used x2c-TZVPPall on C and H, and the energies' basis on other atoms.", "energies": "Single points on those structures, each with a search for lower electronic states, in x2c-TZVPPall (quadruple zeta from K on) with added diffuse functions, and with no counterpoise correction. Open shells are unrestricted, and so is a singlet where that lowers it. Each species has the spin that is lowest in ωB97M-V, which is the main method, and a saddle has the molecule's. ωB97M(2) is a double hybrid, which can fail badly for a partly filled d shell.", "CCSD(T)": "On restricted Hartree–Fock orbitals, in x2c-TZVPPall, plus MP2's change on going to x2c-QZVPPall with added diffuse functions. Hf to Hg instead have cc-pwCVTZ-PP and cc-pwCVQZ-PP, with core potentials. The valence is correlated, with any shells just under it. It isn't extrapolated to a complete basis.", "plane_waves": "Four functionals that are used on metals' surfaces are shown for comparison, and enter no rate. They are PAW single points on the same structures and spins, with 10 Å or more between periodic images, and cutoffs centred on 510 or 570 eV. RPBE has no dispersion, and optB88-vdW is close kin to rev-vdW-DF2, so their agreement shows little.", "thermal_terms": "An ideal gas of rigid rotors with unscaled harmonic vibrations, in one conformer. The entropy of modes under about 100 cm⁻¹ is damped by Grimme's formula. All the methods share these terms, and the spin–orbit shift.", "charges_and_bond_orders": "Intrinsic charges come from the DFT code's own form of intrinsic atomic orbitals, and bond orders are Wiberg–Mayer indices in similar orbitals.", "rates": "A channel with a saddle has transition-state theory's rate, with no tunnelling. One without is a rough ceiling, as no path was calculated: the equilibrium constant, times the rate at which its products would rejoin at every collision of hard spheres 5 Å across. That ceiling and kT/h cap every channel. A barrier to rejoining, a change of spin or the need to line up can make the real rate lower by powers of ten. Each is then slowed to 100 Pa of N2 by Lindemann and Hinshelwood's formula, with strong collisions and harmonic states. They're forward rates alone, and an error of 10 kJ/mol changes one 8-fold at 300 °C. The shared entropies' error can be tenfold too, and isn't in the spread."}, "check_against_measurements": "On 30 measured transition metals' bond enthalpies (nearly all to F, Cl or methyl, and none of them to Zr or Hf), ωB97M-V is off by a mean of 18 kJ/mol (4.8%), and passes the marks that were set beforehand. Those had too few cases like this molecule's fastest channel to check it. Against 5 measured rates of silanes' and aluminium alkyls' eliminations at high pressure, the rates were off by a mean factor of 18.1 in ωB97M-V, 19.8 in PBE0-D3(BJ) and 86.0 in r²SCAN-D4. As free-energy barriers, in ωB97M-V, 8 differences between them of over 0.2 eV (0.68 on average) were 29% off, and 100% had the right sign. So ωB97M-V missed our pass mark (tenfold, with differences under 50% off and 85% right in sign). No transition metal's rate was checked, nor the slowing at low pressure.", "searched": {"starts_of_the_molecule": 18, "channels_ranked_by_the_learned_potential": 2, "saddles_sought": 0, "saddles_that_it_found": 0}, "doubts": ["WO has a degenerate ground state, whose spin–orbit lowering (about 14 kJ/mol to first order) is treated only roughly, and may be off by half or more. Every method shares that error.", "Some of these results are doubtful; see the notes after them."], "channels": [{"reaction": "WO2 → WO + O", "how": "a ligand leaves the metal", "products_less_the_molecule": {"enthalpy_at_298_K_kJ_per_mol": {"ωB97M-V": 632.4, "PBE0-D3(BJ)": 651.3, "r²SCAN-D4": 706.6, "ωB97M(2)": 666.6, "CCSD(T)": 659.2}, "agreement": "They agree on its sign, and span 74 kJ/mol, or 12% of ωB97M-V's.", "the_same_in_plane_waves": {"rev-vdW-DF2": 724.9, "r²SCAN+rVV10": 707.6, "optB88-vdW": 714.2, "RPBE": 687.3}, "spin–orbit_shift_within_those_kJ_per_mol (self-consistent two-component PBE0's)": -1.0, "PBE0-D3(BJ)_entropy_at_298_K_and_1_bar_J_per_mol_K": 123}, "ceiling_on_the_forward_rate_at_300_°C": {"log10_per_s_in_100_Pa_of_N2": {"ωB97M-V": -47.5, "PBE0-D3(BJ)": -49.2, "r²SCAN-D4": -54.2, "ωB97M(2)": -50.6, "CCSD(T)": -49.9}, "in_ωB97M-V": {"at_high_pressure": {"log10_per_s": -41.2, "Arrhenius_energy_kJ_per_mol": 632, "log10_of_the_prefactor_per_s": 16.4}, "log10_of_the_share_of_10_Pa_of_this_reactant_that_this_step_alone_would_split_at_equilibrium": -23.6}}}], "these_channels_together": {"conditions": "10 Pa of the vapour in 100 Pa of N2. In ωB97M-V at 300 °C the fastest is WO2 → WO + O, which has only a ceiling. It's for single molecules, with no oligomer counted.", "fastest_of_them_at_300_°C": "the same in every method", "log10_of_the_ceiling_on_the_forward_rate_per_s": {"100 °C": {"ωB97M-V": -78.1, "PBE0-D3(BJ)": -80.7, "r²SCAN-D4": -88.4, "ωB97M(2)": -82.9, "CCSD(T)": -81.8}, "200 °C": {"ωB97M-V": -59.6, "PBE0-D3(BJ)": -61.6, "r²SCAN-D4": -67.7, "ωB97M(2)": -63.3, "CCSD(T)": -62.5}, "300 °C": {"ωB97M-V": -47.5, "PBE0-D3(BJ)": -49.2, "r²SCAN-D4": -54.2, "ωB97M(2)": -50.6, "CCSD(T)": -49.9}, "400 °C": {"ωB97M-V": -39.0, "PBE0-D3(BJ)": -40.5, "r²SCAN-D4": -44.7, "ωB97M(2)": -41.6, "CCSD(T)": -41.1}}, "spread_across_methods_in_powers_of_ten": {"100 °C": 10.3, "200 °C": 8.1, "300 °C": 6.7, "400 °C": 5.7}, "°C_at_which_the_ceiling_on_the_forward_rate_reaches_0.01_per_s": {"ωB97M-V": "over 800", "PBE0-D3(BJ)": "over 800", "r²SCAN-D4": "over 800", "ωB97M(2)": "over 800", "CCSD(T)": "over 800"}, "°C_at_which_WO2 → WO + O_alone_would_split_1%_of_10_Pa_of_its_reactant_at_equilibrium": {"ωB97M-V": "over 800", "PBE0-D3(BJ)": "over 800", "r²SCAN-D4": "over 800", "ωB97M(2)": "over 800", "CCSD(T)": "over 800"}}, "species": [{"species": "WO2", "spin_in_ωB97M-V": "broken-symmetry singlet", "spins_relaxed_in_DFT": ["singlet", "triplet"], "other_low_spins'_electronic_energies_over_it_kJ_per_mol": {"triplet": {"ωB97M-V": 20.7, "PBE0-D3(BJ)": 12.4, "r²SCAN-D4": 12.0, "ωB97M(2)": 24.8}}, "in_PBE0-D3(BJ)": {"ligands": [{"ligand": "O", "count": 2, "distances_Å": {"W–O": [1.678]}, "summed_bond_order": 2.07, "intrinsic_charge_e": -0.52}], "centre's_charge_e": {"intrinsic": 1.04, "Bader": 1.71}, "dipole_moment_D": 3.6, "highest_filled_level_eV": -6.95, "orbital_gap_eV": 3.68, "zero_point_energy_kJ_per_mol": 14.7, "entropy_at_298_K_J_per_mol_K": 273, "atoms_Å": "W 0.000 0.000 0.000; O 0.652 0.683 1.387; O 0.245 -1.656 0.117"}}, {"species": "WO", "spin_in_ωB97M-V": "triplet", "spins_relaxed_in_DFT": ["singlet", "triplet", "quintet"], "other_low_spins'_electronic_energies_over_it_kJ_per_mol": {"broken-symmetry singlet": {"ωB97M-V": 38.8, "PBE0-D3(BJ)": 28.7, "r²SCAN-D4": -4.6, "ωB97M(2)": 37.5}}, "in_PBE0-D3(BJ)": {"ligands": [{"ligand": "O", "count": 1, "distances_Å": {"W–O": [1.643]}, "summed_bond_order": 2.37, "intrinsic_charge_e": -0.4}], "centre's_charge_e": {"intrinsic": 0.4, "Bader": 0.81}, "atoms_Å": "W 0.000 0.000 0.000; O 0.322 -0.729 1.436"}}, {"species": "O", "spin_in_ωB97M-V": "triplet", "other_low_spins'_electronic_energies_over_it_kJ_per_mol": {"broken-symmetry singlet": {"ωB97M-V": 85.8, "PBE0-D3(BJ)": 72.3, "r²SCAN-D4": 61.5, "ωB97M(2)": 87.5}}}], "relaxed_again_in_plane_waves": {"method": "From the same search, relaxed in rev-vdW-DF2 with the spin held, and with vibrations by finite differences. Its entropy is harmonic, at 1 bar, with softer modes raised to 50 cm⁻¹.", "species": [{"species": "WO2", "in_rev-vdW-DF2": {"spin": "singlet", "entropy_at_298_K_J_per_mol_K": 274, "wavenumbers_cm⁻¹_(imaginary_as_negative)": "345 990 1032"}, "other_low_spins'_electronic_energies_over_it_kJ_per_mol": {"triplet": {"rev-vdW-DF2": 32.8, "r²SCAN+rVV10": 13.2, "optB88-vdW": 31.1, "RPBE": 22.1}}}]}, "notes_on_the_results": {"doubts": ["ωB97M-V's energy of WO2 → WO + O is 27 kJ/mol below CCSD(T)'s 664 (both electronic), so the main value is unsure.", "In ωB97M-V, WO2 is a mixture of spins (⟨S²⟩ is 0.44, against 0.00 for a pure singlet), and its energy isn't corrected for that.", "The methods disagree on the spin of WO: the broken-symmetry singlet is lower in r²SCAN-D4. Every value is for the triplet."]}, "run_times": ["search over shapes, conformers and spins, with the learned potential OrbMol-v2, 2 runs (2 to 3 atoms): 11 to 12 s each on 4 vCPUs (AMD EPYC, Intel Xeon).", "rev-vdW-DF2 relaxations and vibrations in plane waves, in the DFT code (3 atoms): 927 s on 8 vCPUs (AMD EPYC).", "single points in four functionals in plane waves, in the DFT code, 6 runs (1 to 3 atoms): 57 to 320 s each on 8 vCPUs (AMD EPYC).", "PBE0-D3(BJ) relaxations and vibrations, in the DFT code, 3 runs (1 to 3 atoms): 7 to 676 s each on 4 vCPUs (AMD EPYC).", "single points in four functionals, with PBE0's charges and bond orders, in the DFT code, 6 runs (1 to 3 atoms): 4 to 124 s each on 4 vCPUs (AMD EPYC).", "survey of the ways to fall apart, with the learned potential OrbMol-v2 (3 atoms): 22 s on 4 vCPUs (AMD EPYC).", "PBE0 single points without and with spin–orbit coupling, in the DFT code, 3 runs (1 to 3 atoms): 5 to 26 s each on 4 vCPUs (AMD EPYC).", "CCSD(T) in a triple-zeta basis, and MP2 in a quadruple-zeta one, in the DFT code (3 atoms): 17 s on 8 vCPUs (AMD EPYC).", "CCSD(T) in a triple-zeta basis, and MP2 in a quadruple-zeta one, in the DFT code, 2 runs (1 to 2 atoms): 3 to 50 s each on 4 vCPUs (AMD EPYC)."]}